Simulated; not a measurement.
{"formula": "ErPaN2Se", "space_group": "I4mm", "property": "orbital make-up of the electronic states", "method": {"name": "r²SCAN, with Löwdin's projections of the states", "program": "our DFT code", "known_error": "In our tests on 61 crystals, our DFT code and VASP agreed within 0.05 eV on a centre and 1 point on a share nine times in ten, but another choice of orbitals often changes a share by 10 to 60% of itself, and typically moves a centre by 0.1 eV, or by 0.3 for an early metal's d and 0.7 for a metal's p."}, "notes": ["Our DFT code projects the states on free atoms' orbitals, made orthogonal by Löwdin's method, and our own script averages over energy, so counts and shares are approximate.", "A shell's centre is the mean energy of the middle 80% of its filled states, over all its element's atoms, and its marks are the means around their 10% and 90% points. Its count includes its share of the bonds, so a formally empty shell has one too.", "What a shell has below the lowest energy that is counted, as in the 2s bands of N, O and F, is left out, so its count can be short.", "Energies are from the valence-band top, and states are counted down to −12 eV. A shell may have gaps between its marks, so its centre is a mean and needn't be a level. Weight in a distant band can pull a mark far out, and the centre too.", "In reality the 5f states of Pa are much changed by spin–orbit coupling and by correlation, which are left out, so their figures are only a rough guide.", "The shares of the highest filled and the lowest empty state are means over any states that are degenerate with them. Those within 0.3 eV can differ, since a flatter band nearby can outweigh that state.", "The rest of the states lies in shells that aren't named, such as most elements' outer s, or in no orbital, as between the atoms. Most metals' empty p shells aren't projected on, so their neighbours' counts and shares take in part of that weight.", "The d shells of Er and Pa are wide enough to take in part of the neighbours' states, so their weight in the filled states can be too high.", "These states are calculated without spin–orbit coupling, which would split Se 4p.", "The remaining notes are on the crystal's structure and ground state.", "Few compounds of Pa have been made, so a missing competing phase is likelier than usual.", "Er is calculated as trivalent, with its 4f electrons held in the core, so their moment and levels are left out. Its PAW file is pslibrary's, regenerated with an added f projector that was set by agreement with VASP.", "The gap in r²SCAN is typically 20 to 30% too narrow, by our tests.", "With spin–orbit coupling a gap in r²SCAN is usually too narrow, so it needn't be nearer the real one than the gap without.", "The ground state's values with spin–orbit coupling are our DFT code's without it, plus the changes that VASP finds in r²SCAN, since our DFT code can't add it with our PAW files that hold 4f electrons in the core."], "caution": "The crystal's structure or ground state is in some doubt; see the notes after the results.", "structure": {"cell": {"a": 3.873, "c": 12.063}, "sites": [["Er", "2a", 0, 0, 0], ["Pa", "2a", 0, 0, 0.3213], ["N", "4b", 0, 0.5, 0.4029], ["Se", "2a", 0, 0, 0.6578]], "relaxed_in": "r²SCAN", "starting_structure": "a calculated one from the Alexandria database"}, "values": {"filled_shells": {"Er 5d": {"electrons_per_atom": 1.6, "centre_eV": -2.64, "lower_mark_eV": -8.1, "upper_mark_eV": -1.0}, "Pa 6d": {"electrons_per_atom": 2.2, "centre_eV": -3.45, "lower_mark_eV": -9.5, "upper_mark_eV": -1.5}, "Pa 5f": {"electrons_per_atom": 1.6, "centre_eV": -1.65, "lower_mark_eV": -3.6, "upper_mark_eV": -0.6}, "N 2p": {"electrons_per_atom": 3.8, "centre_eV": -2.31, "lower_mark_eV": -3.8, "upper_mark_eV": -0.8}, "Se 4p": {"electrons_per_atom": 4.7, "centre_eV": -1.72, "lower_mark_eV": -3.4, "upper_mark_eV": -0.5}}, "shares_within_0.3_eV_of_the_valence_band_top_percent": {"Se 4p": 50, "N 2p": 31, "Pa 5f": 12, "Er 5d": 4, "Pa 6d": 1, "the rest": 2}, "shares_within_0.3_eV_of_the_conduction_band_bottom_percent": {"Pa 5f": 81, "Pa 6d": 8, "Er 5d": 5, "Se 4p": 1, "N 2p": 1, "the rest": 3}, "shares_of_the_highest_filled_state_percent": {"Se 4p": 58, "N 2p": 24, "Pa 5f": 15, "Er 5d": 1, "the rest": 2}, "shares_of_the_lowest_empty_state_percent": {"Pa 5f": 79, "Pa 6d": 12, "Er 5d": 7, "the rest": 2}}, "ground_state": {"method": "r²SCAN", "program": "our DFT code", "energy_above_hull_meV_per_atom": 0, "magnetic_order_without_4f_moments": "none"}, "notes_on_the_results": {"notes": ["The remaining notes are on the crystal's structure and ground state.", "The ground state's band edges weren't searched for again with spin–orbit coupling, so its gap with that may be too wide."]}, "run_times": {"this_property": ["Our DFT code, r²SCAN single point with density of states (5 atoms, 7×7×7 k-mesh, 15×15×15 k-mesh for the density of states): 72 s on 4 vCPUs (Intel Xeon)."]}}